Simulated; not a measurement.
{"formula": "MnPt12Cu3", "space_group": "P4/mmm", "property": "plasma frequency and Fermi velocity", "method": {"name": "r²SCAN", "program": "The DFT code and BoltzTraP2 26.3.1", "known_error": "In our tests on 28 metals, its plasma frequencies missed the measured ones by 13% in the median and were mostly too high, most of all in the magnets Fe and FeSn, at 1.7 and 2.6 times the measured."}, "notes": ["BoltzTraP2 interpolated the bands from 3900 irreducible k-points. The sums over the Fermi surface are at 300 K, without spin–orbit coupling. The plasma frequency is Drude's, unscreened. All electrons are taken to have one mean free path λ, which isn't calculated. Correlations that make electrons heavier are left out.", "These are the figures of the magnetic order that is given, and can change much with that order.", "The remaining notes are on the crystal's structure and ground state.", "r²SCAN can give a metal moments that are too large, or that the real one lacks, and can choose the wrong order."], "caution": "The crystal's structure or ground state is in some doubt; see the notes after the results.", "structure": {"cell": {"a": 3.874, "c": 15.517}, "sites": [["Mn", "1a", 0, 0, 0], ["Pt", "1c", 0.5, 0.5, 0], ["Pt", "1d", 0.5, 0.5, 0.5], ["Pt", "2h", 0.5, 0.5, 0.2514], ["Pt", "4i", 0, 0.5, 0.127], ["Pt", "4i", 0, 0.5, 0.3759], ["Cu", "1b", 0, 0, 0.5], ["Cu", "2g", 0, 0, 0.2524]], "relaxed_in": "r²SCAN", "starting_structure": "a calculated one from the Alexandria database"}, "values": {"plasma_frequency_eV": 5.51, "rms_fermi_velocity_1e5_m_per_s": 4.58, "resistivity_times_mean_free_path_1e-16_ohm_m2": 8.38, "lowest_plasma_frequency_eV": 5.33, "highest_plasma_frequency_eV": 5.59, "resistivity_times_mean_free_path_along_best_axis_1e-16_ohm_m2": 8.0, "resistivity_times_mean_free_path_along_worst_axis_1e-16_ohm_m2": 9.24, "spin_polarisation_of_current_percent": 9}, "ground_state": {"method": "r²SCAN", "program": "dft", "energy_above_hull_meV_per_atom": 4, "magnetic_order": "ferromagnetic", "kind_of_order_is_decided_in_this_method": false}, "notes_on_the_results": {"notes": ["The plasma frequency is 5.59 eV in the ab plane and 5.33 along c, with a root mean square of 5.51.", "The resistivity times λ is 8.00 × 10⁻¹⁶ Ω m² in the ab plane and 9.24 along c, with a harmonic mean of 8.38.", "The mean plasma frequency is 4.07 eV for the majority spin and 3.71 eV for the minority spin, which add in squares. In these sums the two spins have 0.43 and 0.38 states per eV and atom, with root-mean-square velocities of 4.64 and 4.51 × 10⁵ m/s. With one relaxation time, the current's spin polarisation is 9%, in favour of the majority spin.", "The remaining notes are on the crystal's structure and ground state.", "The magnetic order is undecided, since the lowest states are too close to rank with confidence.", "A non-collinear magnetic order, of which none was calculated, is likely to be lower."]}, "run_times": {"this_property": ["r²SCAN single point with band energies, 36 runs (16 atoms, 1,152 k-points, spin-polarised): from 62 s (bands at 244 k-points) to 4.3 min (bands at 245 k-points) on 16 vCPUs (Intel Xeon), summing to 68 min.", "BoltzTraP2, band interpolation and Boltzmann transport, 5 runs (16 atoms, 24 bands): from 4 s (44 irreducible k-points) to 32 s (1,467 irreducible k-points) on 4 vCPUs (AMD EPYC), summing to 64 s.", "BoltzTraP2, band interpolation and Boltzmann transport (16 atoms, 24 bands, 3,900 irreducible k-points): 1.9 min on 32 vCPUs (AMD EPYC).", "Together these used 19 vCPU-hours."]}}